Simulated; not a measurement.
{"formula": "Mg2Rh5Si3", "space_group": "Cmc2_1", "property": "electric field gradients and quadrupole couplings", "method": {"name": "r²SCAN", "program": "dft", "known_error": "In our tests on 74 crystals, 83 quadrupole couplings of various elements lay typically 10% from the measured ones, and within 25% four times in five, though small ones can be far off."}, "notes": ["The gradients are for atoms at rest. Vzz is the tensor's principal value of largest size. A coupling is the size of eQVzz/h, for the isotope's tabulated quadrupole moment Q (Stone, IAEA, INDC(NDS)-0833, 2021). A site's number counts its element's sites in the structure's order."], "caution": "Some of these results are doubtful; see the notes after them.", "values": {"sites": {"Mg1": {"Vzz_1e21_V_per_m2": -0.6, "asymmetry": 0.9, "Vzz_axis": "towards a neighbouring Si", "isotope": "25Mg", "quadrupole_coupling_size_MHz": 2.88, "highest_NQR_line_MHz": 0.775}, "Mg2": {"Vzz_1e21_V_per_m2": -1.46, "asymmetry": 0.64, "Vzz_axis": "along a", "isotope": "25Mg", "quadrupole_coupling_size_MHz": 7.01, "highest_NQR_line_MHz": 1.97}, "Rh1": {"Vzz_1e21_V_per_m2": -3.15, "asymmetry": 0.61}, "Rh2": {"Vzz_1e21_V_per_m2": 2.62, "asymmetry": 0.47}, "Rh3": {"Vzz_1e21_V_per_m2": -1.76, "asymmetry": 0.72}, "Rh4": {"Vzz_1e21_V_per_m2": 4.08, "asymmetry": 0.31}, "Rh5": {"Vzz_1e21_V_per_m2": -4.31, "asymmetry": 0.09}, "Si1": {"Vzz_1e21_V_per_m2": 2.11, "asymmetry": 0.64}, "Si2": {"Vzz_1e21_V_per_m2": -1.72, "asymmetry": 0.23}, "Si3": {"Vzz_1e21_V_per_m2": -1.16, "asymmetry": 0.95}}}, "structure": {"cell": {"a": 3.948, "b": 24.108, "c": 5.979}, "sites": [["Mg", "4a", 0, 0.015, 0], ["Mg", "4a", 0, 0.3302, 0.028], ["Rh", "4a", 0, 0.0954, 0.3654], ["Rh", "4a", 0, 0.204, 0.8131], ["Rh", "4a", 0, 0.2076, 0.2655], ["Rh", "4a", 0, 0.3717, 0.529], ["Rh", "4a", 0, 0.449, 0.1764], ["Si", "4a", 0, 0.1073, 0.7713], ["Si", "4a", 0, 0.2748, 0.5421], ["Si", "4a", 0, 0.4532, 0.7843]], "relaxed_in": "r²SCAN", "starting_structure": "a calculated one from the Alexandria database"}, "ground_state": {"method": "r²SCAN", "program": "dft", "energy_above_hull_meV_per_atom": 49, "magnetic_order": "none"}, "notes_on_the_results": {"notes": ["At Rh1, Rh2, Rh3, Rh4, Rh5, Si1, Si2 and Si3, a coarser mesh of k-points may change the gradient by up to a quarter, or by 0.04 × 10²¹ V/m² where it is small.", "Where the asymmetry is near 1, Vzz's sign and axis say little."]}, "run_times": {"this_property": ["r²SCAN single point with electric field gradients, 2 runs (20 atoms): 40 s (400 k-points) and 44 s (640 k-points) on 16 vCPUs."]}}